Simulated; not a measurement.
{"formula": "LaYAl", "space_group": "P-6m2", "property": "relaxed structure and formation energy", "method": {"name": "r²SCAN", "program": "dft", "known_error": "On alloys and other crystals with few anions or none in our tests, it missed measured formation enthalpies by 0.05 eV per atom and volumes by 1.5% on average. Its competing phases and elements may have used any of our builds. Put on one zero, their energies agreed within 0.13 meV per atom in nine of ten, but about one magnetic run in fifty ended in another state."}, "notes": ["A learned potential took the relaxation's first steps, and DFT finished it. No distortion of lower symmetry was looked for, except any that an order of spins or orbitals brings, so the crystal may be unstable against one.", "The hull is built from a list of measured and predicted phases of these elements, in the same method. Most of those were relaxed by a learned potential and then loosely by DFT, which in a few left the potential's cell as it was.", "In our tests the cohesive energies of 22 transition metals missed by 0.4 eV per atom on average, and a compound carries its elements' errors in proportion.", "The states at the Fermi level are averaged over about 0.1 eV.", "A label such as Y1 counts that element's sites, in the structure's order.", "The formation energy is relative to double hcp La, hcp Y (ferromagnetic in r²SCAN, unlike the real metal; the moments lower that metal by about 40 meV per Y atom) and fcc Al.", "Our list of phases has no other structure of this formula, so none was compared."], "caution": "Some of these results are doubtful; see the notes after them.", "values": {"formation_energy_eV_per_atom": -0.274, "energy_above_hull_meV_per_atom": 63, "cohesive_energy_eV_per_atom": 4.16, "band_gap_eV": 0.0, "states_at_fermi_level_per_eV_per_atom": 0.95, "unenhanced_sommerfeld_coefficient_mJ_per_K2_per_mol_of_atoms": 2.23, "density_g_per_cm3": 4.91, "volume_Å3_per_atom": 28.71, "magnetic_order": "antiferromagnetic", "kind_of_order_is_decided_in_this_method": true, "net_moment_μB_per_formula_unit": 0.0, "dimensions_of_bonding": 3, "is_polar": false, "nearest_neighbours_Å": {"Y–Al": 3.13, "La–La": 3.19}, "neighbours": {"La": "2 La at 3.19 and 3.59 Å, 6 Y (3 at 3.51 and 3 at 3.61 Å) and 6 Al (3 at 3.51 and 3 at 3.61 Å)", "Y1": "5 Al (3 at 3.13 and 2 at 3.39 Å) and 6 La at 3.51 Å", "Y2": "5 Al (3 at 3.13 and 2 at 3.39 Å) and 6 La at 3.61 Å", "Al1": "5 Y (3 at 3.13 and 2 at 3.39 Å) and 6 La at 3.61 Å", "Al2": "5 Y (3 at 3.13 and 2 at 3.39 Å) and 6 La at 3.51 Å"}, "lowest_mixture_of_other_formulas": [{"formula": "Y3Al2", "space_group": "I4/mcm", "share_of_atoms": 0.556, "formation_energy_eV_per_atom": -0.4, "structure_is_by_analogy": true}, {"formula": "La3Al", "space_group": "P6_3/mmc", "share_of_atoms": 0.444, "formation_energy_eV_per_atom": -0.259, "structure_is_from": "the Materials Project"}], "energy_above_that_mixture_meV_per_atom": 63}, "structure": {"cell": {"a": 5.418, "c": 6.776}, "sites": [["La", "2g", 0, 0, 0.2351], ["Y", "1c", "1/3", "2/3", 0], ["Y", "1f", "2/3", "1/3", 0.5], ["Al", "1d", "1/3", "2/3", 0.5], ["Al", "1e", "2/3", "1/3", 0]], "relaxed_in": "r²SCAN", "before_relaxation": {"source": "a calculated one from the Alexandria database", "space_group": "P6_3/mmc", "cell": {"a": 5.416, "c": 6.713}, "sites": [["La", "2a", 0, 0, 0], ["Y", "2c", "1/3", "2/3", 0.25], ["Al", "2d", "1/3", "2/3", 0.75]]}}, "notes_on_the_results": {"notes": ["The crystal's relaxation began in space group P6_3/mmc with 6 atoms in the primitive cell, and didn't keep that symmetry.", "Only some starts reach its moments, and DFT often gives such a metal moments that the real one lacks, so this one's may not be real."]}, "run_times": {"relaxation_and_ground_state": ["The learned potential PET-MAD, first guess at the structure, which DFT may not use (6 atoms): 15 s on 4 vCPUs (AMD EPYC).", "r²SCAN single point, 14 runs: from 7 s (6 atoms, 294 k-points, light settings) to 34 s (12 atoms, 147 k-points, spin-polarised, light settings) on 4 vCPUs (AMD EPYC), summing to 3.6 min.", "r²SCAN single point, 5 runs (12 atoms, spin-polarised): from 12 s to 27 s (both of those: 144 k-points, light settings) on 16 vCPUs (AMD EPYC), summing to 97 s.", "r²SCAN relaxation, 3 runs (spin-polarised): from 11 s (6 atoms, 294 k-points, 5 steps) to 44 s (12 atoms, 147 k-points, 9 steps) on 16 vCPUs (AMD EPYC), summing to 68 s.", "r²SCAN single point with band energies (12 atoms, 324 k-points, bands at 71 k-points, spin-polarised): 39 s on 16 vCPUs (AMD EPYC).", "Together these used 70 vCPU-minutes."]}}